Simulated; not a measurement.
{"formula": "EuYNi2Ge4", "space_group": "Amm2", "property": "plasma frequency and Fermi velocity", "method": {"name": "r²SCAN", "program": "The DFT code and BoltzTraP2 26.3.1", "known_error": "In our tests on 28 metals, its plasma frequencies missed the measured ones by 13% in the median and were mostly too high, most of all in the magnets Fe and FeSn, at 1.7 and 2.6 times the measured."}, "notes": ["BoltzTraP2 interpolated the bands from 4428 irreducible k-points. The sums over the Fermi surface are at 300 K, without spin–orbit coupling, averaged over magnetic domains. The plasma frequency is Drude's, unscreened. All electrons are taken to have one mean free path λ, which isn't calculated. Correlations that make electrons heavier are left out.", "These are the figures of the magnetic order that is given, and can change much with that order.", "The remaining notes are on the crystal's structure and ground state.", "r²SCAN puts Eu's filled 4f levels too high, which narrows the gap of a compound of divalent Eu or closes it, and its volume can be 5% too small. It also binds trivalent Eu too weakly, by about 0.6 eV for each Eu atom beyond its usual error, in our test against measurement.", "r²SCAN can choose the wrong magnetic order in a metal."], "values": {"plasma_frequency_eV": 3.41, "rms_fermi_velocity_1e5_m_per_s": 3.92, "resistivity_times_mean_free_path_1e-16_ohm_m2": 18.2, "lowest_plasma_frequency_eV": 2.78, "highest_plasma_frequency_eV": 3.83, "resistivity_times_mean_free_path_along_best_axis_1e-16_ohm_m2": 14.5, "resistivity_times_mean_free_path_along_worst_axis_1e-16_ohm_m2": 25.1}, "structure": {"cell": {"a": 4.125, "b": 4.193, "c": 16.782}, "sites": [["Eu", "2a", 0, 0, 0], ["Y", "2b", 0.5, 0, 0.2177], ["Ni", "2a", 0, 0, 0.7867], ["Ni", "2b", 0.5, 0, 0.4254], ["Ge", "2a", 0, 0, 0.3566], ["Ge", "2a", 0, 0, 0.651], ["Ge", "2b", 0.5, 0, 0.5648], ["Ge", "2b", 0.5, 0, 0.8563]], "relaxed_in": "r²SCAN", "starting_structure": "a calculated one from the Open Quantum Materials Database"}, "ground_state": {"method": "r²SCAN", "program": "dft", "energy_above_hull_meV_per_atom": 0, "magnetic_order": "antiferromagnetic"}, "notes_on_the_results": {"notes": ["The plasma frequency is 3.83 eV along a, 3.53 along b and 2.78 along c, with a root mean square of 3.41. On their own k-mesh, these sums have 0.52 states per eV and atom at the Fermi level.", "The resistivity times λ is 14.5 × 10⁻¹⁶ Ω m² along a, 17.8 along b and 25.1 along c, with a harmonic mean of 18.2."]}, "run_times": {"this_property": ["r²SCAN single point with band energies, 21 runs (16 atoms, 288 k-points, spin-polarised): from 86 s (bands at 86 k-points) to 7.5 min (bands at 492 k-points) on 16 vCPUs, summing to 91 min.", "BoltzTraP2, band interpolation and Boltzmann transport, 4 runs (16 atoms, 22 bands): from 5 s (86 irreducible k-points) to 18 s (1,505 irreducible k-points) on 4 vCPUs (AMD EPYC), summing to 41 s.", "BoltzTraP2, band interpolation and Boltzmann transport (16 atoms, 22 bands, 4,428 irreducible k-points): 80 s on 32 vCPUs (AMD EPYC).", "Together these used 25 vCPU-hours."]}}